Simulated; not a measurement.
{"step": "CH3C(C)(CH3)NH2* → CH3C(C)CH3* + NH2*", "face": "W(110)", "about": "Part of a network of reactions for the thermal atomic layer deposition of W on itself. The slab was cut from the crystal at rev-vdW-DF2's lattice (a = 3.172 Å), and is 6.7 Å thick, with its lowest 50% of atoms held. In rev-vdW-DF2's tests of this slab with Cl, CO and an adatom, a finer k-mesh than the energies' moved an energy of adsorption by up to 0.04 eV (2.1%), a wider cell (where the site was the same) by 0.010 eV (0.5%), and more held layers by 0.02 eV (0.8%), where the percentages are of those energies' mean size.", "method": "Plane-wave PAW DFT in our DFT code. rev-vdW-DF2 made the structures and vibrations, from starts that learned potentials proposed, and r²SCAN+rVV10, optB88-vdW and RPBE are single points on those structures. optB88-vdW is close kin to rev-vdW-DF2, so their agreement shows little, and RPBE has no dispersion, so it binds large fragments too weakly. A star marks what is adsorbed. Each fragment is alone in its cell on a clean face, where a film that grows is crowded and rough. Energies are electronic, with no zero-point energy unless they say so. The slab is W64, with its lowest 32 atoms held, in a cell of 1.14 nm² by 25 Å, with a dipole correction. Its k-mesh is 3×3 for structures and 3×3 for energies, which are extrapolated from a Gaussian smearing of 0.2 eV. Each energy had a search for lower electronic states. rev-vdW-DF2's also tested for a magnet, and the other methods have spin only where it found one. Wavenumbers are with the slab held still, so by the reduced mass the stretch of a bond to one of its atoms is too low, by up to about half where that atom is much the lighter. Reactants and products are each at their lowest found, and apart, from runs that aren't among those timed here. Atoms count as bonded within 1.22 times the sum of their covalent radii plus 0.1 Å, and hollows of different stacking aren't told apart.", "search": "The learned potential PET-MAD began 18 scans and 40 guesses with the bonds half made, and refined the lowest, which it also tried at 24 other places. Another learned potential climbed from 32 copies of the lowest tops. DFT tried 4 of the lowest paths, and a lower one may exist. Moves between sites and conformers are taken to be faster than the step. One calculator jumped between all these structures, which is the likely cause of any warning on its trajectory's energy.", "known_errors": ["Against 15 barriers of small molecules on Ru, Rh, Ir and NiAl, derived from measurements (three are those of functionals that match molecular beams, one of them RPBE), the mean absolute error was 0.41 eV (46% of the mean size) in rev-vdW-DF2, 0.50 (55%) in r²SCAN+rVV10, 0.35 (39%) in optB88-vdW and 0.16 (18%) in RPBE. On average rev-vdW-DF2 put the 7 from the gas 0.56 eV (77%) too low, the 5 splittings on the surface 0.29 eV (31%) too low and the 3 recombinations 0.28 eV (22%) too high. In rev-vdW-DF2, 29 differences between them of over 0.2 eV (0.87 on average) were 58% off, and 86% had the right sign. So rev-vdW-DF2 missed our pass mark (0.2 eV and 25%, with differences under 50% off and 85% right in sign). RPBE met it. Trends between faces are barely tested. No measured case had a halogen, a precursor or a large ligand, or was on Mo or a silicide.", "A random 162 steps were searched again on PET-MAD alone, about three times as hard and from another seed. In rev-vdW-DF2 its top was over 0.1 eV lower (about 14% of a typical barrier) in 24, and that much higher in 11. Only 10 of the lower ones were converged saddles that lead to the products, and those were at most 0.5 eV lower.", "As a test of the program alone, VASP made r²SCAN+rVV10 single points on the same structures for 1099 steps of smaller fragments without spin. Its barriers differed from our DFT code's by a mean 0.004 eV (0.6% of their mean size), and by at most 0.03."], "outcome": "The top is a saddle that was converged on DFT's forces, with a negative curvature along its mode. DFT relaxations from its two sides gave the structures before and after it. Those could stop at 0.05 eV/Å, so either may be a shelf and no true minimum.", "top_above_the_reactants_eV": {"rev-vdW-DF2": 0.83, "r²SCAN+rVV10": 0.83, "optB88-vdW": 0.82, "RPBE": 0.93, "range": "0.11 eV, 13% of their mean size (0.01 eV without RPBE)"}, "reaction_energy_eV": {"rev-vdW-DF2": -0.57, "r²SCAN+rVV10": -0.58, "optB88-vdW": -0.59, "RPBE": -0.51, "range": "0.08 eV, 14% of their mean size (0.02 eV without RPBE)", "signs": "agree"}, "rates": {"about": "By transition-state theory, at kT/h over the highest in free energy of the top and the two sides, with no tunnelling, diffusion or count of equivalent paths. Where two fragments meet, a constant is per site, and is to be multiplied by both coverages. The adsorbate's atoms vibrate harmonically on a rigid slab, with imaginary modes and those under 50 cm⁻¹ raised to that, which understates the entropy of what is loosely bound.", "°C": [200, 300, 400], "forward": {"rev-vdW-DF2_zero_point_change_to_the_top_eV": -0.11, "rev-vdW-DF2_prefactor_over_the_top_at_300_°C_per_s": "1.6e+13", "log10_rate_constant_per_s": {"rev-vdW-DF2": [5.5, 6.9, 7.9], "r²SCAN+rVV10": [5.4, 6.9, 7.9], "optB88-vdW": [5.5, 6.9, 7.9], "RPBE": [4.4, 6.0, 7.2], "range": [1.1, 0.9, 0.7], "range_without_RPBE": [0.1, 0.0, 0.0]}}, "backward": {"rev-vdW-DF2_zero_point_change_to_the_top_eV": 0.01, "rev-vdW-DF2_prefactor_over_the_top_at_300_°C_per_s": "4.6e+12", "log10_rate_constant_per_s": {"rev-vdW-DF2": [-2.4, 0.3, 2.1], "r²SCAN+rVV10": [-2.5, 0.2, 2.0], "optB88-vdW": [-2.5, 0.2, 2.0], "RPBE": [-2.7, 0.0, 1.9], "range": [0.3, 0.3, 0.2], "range_without_RPBE": [0.1, 0.1, 0.1]}}}, "in_rev-vdW-DF2": {"apart": {"CH3C(C)(CH3)NH2*": "C to 4 W; N to 1 W", "CH3C(C)CH3*": "C to 3 W; C to 1 W", "NH2*": "N to 2 W"}, "along_the_path": {"before": {"eV_against_the_top_on_the_structures_mesh": -0.7, "parting_C2–N11_Å": 1.52, "bonded": "C to 4 W; N to 1 W"}, "top": {"eV_against_the_top_on_the_structures_mesh": 0.0, "parting_C2–N11_Å": 1.96, "bonded": "C to 4 W; N to 2 W"}, "after": {"eV_against_the_top_on_the_structures_mesh": -1.25, "parting_C2–N11_Å": 3.65, "bonded": "C to 3 W; C to 1 W; N to 2 W"}}, "at_the_top": {"bonds_to_the_slab_Å": {"C1–W(s)": [2.07, 2.12, 2.51, 2.58], "N11–W(s)": [2.28, 2.49]}, "own_bonds_Å": {"C1–C2": 1.45, "C2–C3": 1.51, "C2–C7": 1.51}, "bader_charge_e": -1.07, "bader_charges_e": {"C1": -0.97, "C2": 0.11, "C3": 0.02, "C7": 0.01, "N11": -1.08}, "work_function_eV": {"clean": 5.02, "with_it": 3.96}, "d_band_centre_of_the_bonded_atoms_when_clean_eV": 0.0, "largest_move_of_a_slab_atom_Å": 0.14, "wavenumbers_cm-1": "453i 72 110 122 156 221 233 265 297 333 406 463 496 569 598 795 824 849 897 969 1016 1045 1184 1257 1340 1355 1401 1411 1427 1436 1449 2878 2928 2961 2990 3001 3015 3265 3388", "structure_Å": "C1 0.00 0.00 1.30; C2 0.11 0.65 2.60; C3 1.26 0.27 3.50; H4 1.36 0.96 4.35; H5 2.20 0.22 2.94; H6 1.06 -0.74 3.90; C7 -1.18 0.91 3.34; H8 -1.03 1.57 4.21; H9 -1.97 1.34 2.69; H10 -1.57 -0.06 3.70; N11 0.57 2.46 2.02; H12 1.39 2.79 2.55; H13 -0.28 2.90 2.41; W(s) -0.95 -1.34 0.04; W(s) -1.84 1.25 -0.01; W(s) 1.79 -1.24 0.06; W(s) 0.99 1.40 0.05; W(s) -0.01 3.89 0.07"}}, "run_times": ["a search for a fragment's poses with the learned potential PET-MAD (77 atoms): 526 s on 16 vCPUs (AMD EPYC).", "a search for a step's saddles with the learned potential PET-MAD (77 atoms): 733 s on 16 vCPUs (Intel Xeon).", "rev-vdW-DF2 search for a saddle and its ends in our DFT code, with the learned potential PET-MAD choosing the steps, 2 runs (77 atoms): 2,132 to 2,562 s each on 16 vCPUs (Intel Xeon).", "rev-vdW-DF2 relaxation of a slab in our DFT code (64 atoms): 78 s on 16 vCPUs (Intel Xeon).", "rev-vdW-DF2 single point on a slab in our DFT code, with a search for lower electronic states, 3 runs (64 to 77 atoms): 122 to 742 s each on 16 vCPUs (AMD EPYC, Intel Xeon).", "r²SCAN+rVV10 single point on a slab in our DFT code, with a search for lower electronic states, 2 runs (64 to 77 atoms): 151 to 153 s each on 16 vCPUs (AMD EPYC).", "optB88-vdW single point on a slab in our DFT code, with a search for lower electronic states, 2 runs (64 to 77 atoms): 45 to 181 s each on 16 vCPUs (AMD EPYC, Intel Xeon).", "RPBE single point on a slab in our DFT code, with a search for lower electronic states, 2 runs (64 to 77 atoms): 29 to 88 s each on 16 vCPUs (AMD EPYC, Intel Xeon).", "searches for saddles and their ends with a learned potential, and not DFT (77 atoms): 17 s on one shared H100.", "rev-vdW-DF2 force constants of an adsorbate by finite differences in our DFT code, 3 runs (77 atoms): 643 to 2,202 s each on 16 vCPUs (AMD EPYC, Intel Xeon)."]}